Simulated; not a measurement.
{"formula": "VCr4Ga", "space_group": "C2/m", "property": "orbital make-up of the electronic states", "method": {"name": "r²SCAN, with Löwdin's projections of the states", "program": "our DFT code", "known_error": "In our tests on 61 crystals, our DFT code and VASP agreed within 0.05 eV on a centre and 1 point on a share nine times in ten, but another choice of orbitals often changes a share by 10 to 60% of itself, and typically moves a centre by 0.1 eV, or by 0.3 for an early metal's d and 0.7 for a metal's p."}, "notes": ["Our DFT code projects the states on free atoms' orbitals, made orthogonal by Löwdin's method, and our own script averages over energy, so counts and shares are approximate.", "A shell's centre is the mean energy of the middle 80% of its filled states, over all its element's atoms, and its marks are the means around their 10% and 90% points. Its count includes its share of the bonds, so a formally empty shell has one too.", "Energies are from the Fermi level, and states are counted down to −17 eV. A shell may have gaps between its marks, so its centre is a mean and needn't be a level. Weight in a distant band can pull a mark far out, and the centre too.", "Densities of states are of both spins, and are converged to about 5%, except beside narrow peaks and in dips. Those at the Fermi level are averaged over about 0.1 eV, so beside a steep edge they take in its tail.", "The rest of the states lies in shells that aren't named, such as most elements' outer s, or in no orbital, as between the atoms. Most metals' empty p shells aren't projected on, so their neighbours' counts and shares take in part of that weight.", "The remaining notes are on the crystal's structure and ground state.", "r²SCAN puts the magnetic metals Cr, Fe and Co too low in energy beside many of their compounds, so one that has been made can seem unstable, most of all where that element is among its competing phases.", "r²SCAN can give a metal moments that are too large, or that the real one lacks, and can choose the wrong order.", "r²SCAN's large moments on Cr made several metals' volumes over 5% too large in our tests."], "values": {"filled_shells": {"V 3d": {"electrons_per_atom": 3.9, "centre_eV": -1.44, "lower_mark_eV": -3.2, "upper_mark_eV": -0.3}, "Cr 3d": {"electrons_per_atom": 5.1, "centre_eV": -1.93, "lower_mark_eV": -3.5, "upper_mark_eV": -0.8}, "Ga 4s": {"electrons_per_atom": 1.1, "centre_eV": -7.05, "lower_mark_eV": -9.0, "upper_mark_eV": -2.8}, "Ga 4p": {"electrons_per_atom": 2.6, "centre_eV": -3.09, "lower_mark_eV": -6.1, "upper_mark_eV": -0.8}}, "states_at_the_fermi_level_per_eV_per_atom": 0.43, "mean_states_per_eV_per_atom_in_ranges_from_the_fermi_level": {"−1.5 to 0 eV": 1.22, "−0.3 to 0 eV": 0.61, "0 to 0.3 eV": 0.35, "0 to 1.5 eV": 0.49}, "shares_at_the_fermi_level_percent": {"Cr 3d": 52, "V 3d": 27, "Ga 4p": 6, "Ga 4s": 1, "the rest": 13}, "states_at_the_fermi_level_per_eV_per_atom_of_its_element": {"V 3d": 0.7, "Cr 3d": 0.34, "Ga 4s": 0.015, "Ga 4p": 0.16}}, "structure": {"cell": {"a": 9.458, "b": 3.022, "c": 5.914, "beta": 108.1}, "sites": [["V", "2a", 0, 0, 0], ["Cr", "4i", 0.3261, 0, 0.6689], ["Cr", "4i", 0.331, 0, 0.1597], ["Ga", "2c", 0, 0, 0.5]], "relaxed_in": "r²SCAN", "starting_structure": "a calculated one from the Alexandria database"}, "ground_state": {"method": "r²SCAN", "program": "our DFT code", "energy_above_hull_meV_per_atom": 39, "magnetic_order": "antiferromagnetic"}, "notes_on_the_results": {"notes": ["Within 1.5 eV of the Fermi level the density of states, per eV and atom and averaged over about 0.1 eV, is highest (1.84) at −1.10 eV. Within 1.5 eV of the Fermi level it is lowest (0.048) at +0.70 eV."]}, "run_times": {"this_property": ["Our DFT code, r²SCAN single point with density of states (12 atoms, 336 k-points, 2,112-point k-mesh for the density of states, spin-polarised): 83 s on 16 vCPUs (AMD EPYC)."]}}